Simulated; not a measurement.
{"series": "dissociative adsorption, as the face changes (reaction: PH₃(g) → PH₂* + H*; crystal: InN; cover of the other sites: none)", "what_changes": "the face", "about": "These values are gathered from the members' own records, and the series may have further members that aren't given here. A pair of members is compared in the methods that have both. The methods disagree on it if two put it in opposite orders, each by more than any stated margin, and it's otherwise too close to tell if one is within that margin. Signs are counted likewise. A percentage is null where the mean size is within the margin. Agreement between methods doesn't show that they're right.", "quantities": [{"quantity": "the barrier from the lowest earlier minimum on the surface to the saddle, in eV", "methods_and_checks": ["Plane-wave PAW DFT on slabs in the DFT code, with no zero-point terms. A learned potential proposed the structures, r²SCAN+rVV10 converged them, and any other method is a single point on those. This sort of step missed our check against measurements. Against 3 measured activation energies of hydrides' and HCl's sticking on Si(001) and Ge(001), with zero-point terms added and the lowest of our mechanisms for each, r²SCAN+rVV10 was off by 0.33 eV on average (98% of their mean size), and too low in each. On the same structures the error was 0.26 eV (77%) in HSE06-D3(BJ), 0.21 eV (62%) in rev-vdW-DF2, 0.19 eV (57%) in RPBE. An apparent activation energy of sticking is only a rough measure of the saddle's energy from the gas. RPBE has no dispersion term, so can put a state that dispersion binds, as it does a large adsorbed molecule, far too high. The methods' agreement is therefore also counted without it."], "members": [{"member": "(0001)-2×2 with metal adatoms, at an adatom and the nearest rest atom (bare In and bare In)", "note": "Its own record lists a doubt. One of its states has partly filled levels, and so no true spin state. In its lowest product a bond of the surface's own has opened. In its lowest product a fragment is also bonded to a further atom of the surface, and other members may have missed such a form. Its reaction energy is for the product in which PH₂ goes to the In adatom and H to the In rest atom, and its other values are for a path on which PH₂ goes to the In rest atom and H to the In adatom.", "r²SCAN+rVV10": 0.74, "HSE06-D3(BJ)": 0.79, "rev-vdW-DF2": 0.68, "RPBE": 0.72}, {"member": "(10-10), at two bonded surface atoms (bare In and bare N)", "note": "Its reaction energy is for the product in which PH₂ goes to the In atom and H to the N atom, and its other values are for a path on which PH₂ goes to the N atom and H to the In atom.", "r²SCAN+rVV10": 0.7, "HSE06-D3(BJ)": 0.73, "rev-vdW-DF2": 0.77, "RPBE": 0.81}], "agreement": {"margin": 0.03, "all methods but RPBE": {"on_each_member's_sign": {"agree": 2, "disagree": 0}, "on_each_pair's_order": {"agree": 0, "disagree": 1}}, "all methods": {"on_each_member's_sign": {"agree": 2, "disagree": 0}, "on_each_pair's_order": {"agree": 0, "disagree": 1}}, "HSE06-D3(BJ) against r²SCAN+rVV10": {"on_each_member's_sign": {"agree": 2, "disagree": 0}, "on_each_pair's_order": {"agree": 1, "disagree": 0}, "mean_difference": 0.04, "mean_absolute_difference_as_percent_of_the_mean_size": 5.6, "mean_absolute_difference_in_changes_between_members_as_percent_of_their_mean_size": 50.0}, "rev-vdW-DF2 against r²SCAN+rVV10": {"on_each_member's_sign": {"agree": 2, "disagree": 0}, "on_each_pair's_order": {"agree": 0, "disagree": 1}, "mean_difference": 0.005, "mean_absolute_difference_as_percent_of_the_mean_size": 9.0, "mean_absolute_difference_in_changes_between_members_as_percent_of_their_mean_size": 325.0}, "RPBE against r²SCAN+rVV10": {"on_each_member's_sign": {"agree": 2, "disagree": 0}, "on_each_pair's_order": {"agree": 0, "disagree": 1}, "mean_difference": 0.045, "mean_absolute_difference_as_percent_of_the_mean_size": 9.0, "mean_absolute_difference_in_changes_between_members_as_percent_of_their_mean_size": 325.0}}}, {"quantity": "the largest rise on the whole way from the reactants to the products, any desorption included, in eV", "methods_and_checks": ["Plane-wave PAW DFT on slabs in the DFT code, with no zero-point terms. A learned potential proposed the structures, r²SCAN+rVV10 converged them, and any other method is a single point on those. This sort of step missed our check against measurements. Against 3 measured activation energies of hydrides' and HCl's sticking on Si(001) and Ge(001), with zero-point terms added and the lowest of our mechanisms for each, r²SCAN+rVV10 was off by 0.33 eV on average (98% of their mean size), and too low in each. On the same structures the error was 0.26 eV (77%) in HSE06-D3(BJ), 0.21 eV (62%) in rev-vdW-DF2, 0.19 eV (57%) in RPBE. An apparent activation energy of sticking is only a rough measure of the saddle's energy from the gas. RPBE has no dispersion term, so can put a state that dispersion binds, as it does a large adsorbed molecule, far too high. The methods' agreement is therefore also counted without it."], "members": [{"member": "(0001)-2×2 with metal adatoms, at an adatom and the nearest rest atom (bare In and bare In)", "note": "Its own record lists a doubt. One of its states has partly filled levels, and so no true spin state. In its lowest product a bond of the surface's own has opened. In its lowest product a fragment is also bonded to a further atom of the surface, and other members may have missed such a form. Its reaction energy is for the product in which PH₂ goes to the In adatom and H to the In rest atom, and its other values are for a path on which PH₂ goes to the In rest atom and H to the In adatom.", "r²SCAN+rVV10": 0.74, "HSE06-D3(BJ)": 0.79, "rev-vdW-DF2": 0.68, "RPBE": 0.72}, {"member": "(10-10), at two bonded surface atoms (bare In and bare N)", "note": "Its reaction energy is for the product in which PH₂ goes to the In atom and H to the N atom, and its other values are for a path on which PH₂ goes to the N atom and H to the In atom.", "r²SCAN+rVV10": 0.7, "HSE06-D3(BJ)": 0.73, "rev-vdW-DF2": 0.77, "RPBE": 0.81}], "agreement": {"margin": 0.03, "all methods but RPBE": {"on_each_member's_sign": {"agree": 2, "disagree": 0}, "on_each_pair's_order": {"agree": 0, "disagree": 1}}, "all methods": {"on_each_member's_sign": {"agree": 2, "disagree": 0}, "on_each_pair's_order": {"agree": 0, "disagree": 1}}, "HSE06-D3(BJ) against r²SCAN+rVV10": {"on_each_member's_sign": {"agree": 2, "disagree": 0}, "on_each_pair's_order": {"agree": 1, "disagree": 0}, "mean_difference": 0.04, "mean_absolute_difference_as_percent_of_the_mean_size": 5.6, "mean_absolute_difference_in_changes_between_members_as_percent_of_their_mean_size": 50.0}, "rev-vdW-DF2 against r²SCAN+rVV10": {"on_each_member's_sign": {"agree": 2, "disagree": 0}, "on_each_pair's_order": {"agree": 0, "disagree": 1}, "mean_difference": 0.005, "mean_absolute_difference_as_percent_of_the_mean_size": 9.0, "mean_absolute_difference_in_changes_between_members_as_percent_of_their_mean_size": 325.0}, "RPBE against r²SCAN+rVV10": {"on_each_member's_sign": {"agree": 2, "disagree": 0}, "on_each_pair's_order": {"agree": 0, "disagree": 1}, "mean_difference": 0.045, "mean_absolute_difference_as_percent_of_the_mean_size": 9.0, "mean_absolute_difference_in_changes_between_members_as_percent_of_their_mean_size": 325.0}}}, {"quantity": "the saddle's energy from the gas, in eV", "methods_and_checks": ["Plane-wave PAW DFT on slabs in the DFT code, with no zero-point terms. A learned potential proposed the structures, r²SCAN+rVV10 converged them, and any other method is a single point on those. This sort of step missed our check against measurements. Against 3 measured activation energies of hydrides' and HCl's sticking on Si(001) and Ge(001), with zero-point terms added and the lowest of our mechanisms for each, r²SCAN+rVV10 was off by 0.33 eV on average (98% of their mean size), and too low in each. On the same structures the error was 0.26 eV (77%) in HSE06-D3(BJ), 0.21 eV (62%) in rev-vdW-DF2, 0.19 eV (57%) in RPBE. An apparent activation energy of sticking is only a rough measure of the saddle's energy from the gas. RPBE has no dispersion term, so can put a state that dispersion binds, as it does a large adsorbed molecule, far too high. The methods' agreement is therefore also counted without it."], "members": [{"member": "(0001)-2×2 with metal adatoms, at an adatom and the nearest rest atom (bare In and bare In)", "note": "Its own record lists a doubt. One of its states has partly filled levels, and so no true spin state. In its lowest product a bond of the surface's own has opened. In its lowest product a fragment is also bonded to a further atom of the surface, and other members may have missed such a form. Its reaction energy is for the product in which PH₂ goes to the In adatom and H to the In rest atom, and its other values are for a path on which PH₂ goes to the In rest atom and H to the In adatom.", "r²SCAN+rVV10": -0.28, "HSE06-D3(BJ)": -0.38, "rev-vdW-DF2": -0.11, "RPBE": 0.44}, {"member": "(10-10), at two bonded surface atoms (bare In and bare N)", "note": "Its reaction energy is for the product in which PH₂ goes to the In atom and H to the N atom, and its other values are for a path on which PH₂ goes to the N atom and H to the In atom.", "r²SCAN+rVV10": -0.51, "HSE06-D3(BJ)": -0.51, "rev-vdW-DF2": -0.4, "RPBE": 0.19}], "agreement": {"margin": 0.03, "all methods but RPBE": {"on_each_member's_sign": {"agree": 2, "disagree": 0}, "on_each_pair's_order": {"agree": 1, "disagree": 0}}, "all methods": {"on_each_member's_sign": {"agree": 0, "disagree": 2}, "on_each_pair's_order": {"agree": 1, "disagree": 0}}, "HSE06-D3(BJ) against r²SCAN+rVV10": {"on_each_member's_sign": {"agree": 2, "disagree": 0}, "on_each_pair's_order": {"agree": 1, "disagree": 0}, "mean_difference": -0.05, "mean_absolute_difference_as_percent_of_the_mean_size": 12.7, "mean_absolute_difference_in_changes_between_members_as_percent_of_their_mean_size": 43.5}, "rev-vdW-DF2 against r²SCAN+rVV10": {"on_each_member's_sign": {"agree": 2, "disagree": 0}, "on_each_pair's_order": {"agree": 1, "disagree": 0}, "mean_difference": 0.14, "mean_absolute_difference_as_percent_of_the_mean_size": 35.4, "mean_absolute_difference_in_changes_between_members_as_percent_of_their_mean_size": 26.1}, "RPBE against r²SCAN+rVV10": {"on_each_member's_sign": {"agree": 0, "disagree": 2}, "on_each_pair's_order": {"agree": 1, "disagree": 0}, "mean_difference": 0.71, "mean_absolute_difference_as_percent_of_the_mean_size": 179.7, "mean_absolute_difference_in_changes_between_members_as_percent_of_their_mean_size": 8.7}}}, {"quantity": "the adsorption energy, in eV", "methods_and_checks": ["Plane-wave PAW DFT on slabs in the DFT code, with no zero-point terms. A learned potential proposed the structures, r²SCAN+rVV10 converged them, and any other method is a single point on those. This sort of step missed our check against measurements. Against 3 measured activation energies of hydrides' and HCl's sticking on Si(001) and Ge(001), with zero-point terms added and the lowest of our mechanisms for each, r²SCAN+rVV10 was off by 0.33 eV on average (98% of their mean size), and too low in each. On the same structures the error was 0.26 eV (77%) in HSE06-D3(BJ), 0.21 eV (62%) in rev-vdW-DF2, 0.19 eV (57%) in RPBE. An apparent activation energy of sticking is only a rough measure of the saddle's energy from the gas. RPBE has no dispersion term, so can put a state that dispersion binds, as it does a large adsorbed molecule, far too high. The methods' agreement is therefore also counted without it."], "members": [{"member": "(0001)-2×2 with metal adatoms, at an adatom and the nearest rest atom (bare In and bare In)", "note": "Its own record lists a doubt. One of its states has partly filled levels, and so no true spin state. In its lowest product a bond of the surface's own has opened. In its lowest product a fragment is also bonded to a further atom of the surface, and other members may have missed such a form. Its reaction energy is for the product in which PH₂ goes to the In adatom and H to the In rest atom, and its other values are for a path on which PH₂ goes to the In rest atom and H to the In adatom.", "r²SCAN+rVV10": -1.02, "HSE06-D3(BJ)": -1.17, "rev-vdW-DF2": -0.79, "RPBE": -0.28}, {"member": "(10-10), at two bonded surface atoms (bare In and bare N)", "note": "Its reaction energy is for the product in which PH₂ goes to the In atom and H to the N atom, and its other values are for a path on which PH₂ goes to the N atom and H to the In atom.", "r²SCAN+rVV10": -1.21, "HSE06-D3(BJ)": -1.23, "rev-vdW-DF2": -1.17, "RPBE": -0.61}], "agreement": {"margin": 0.03, "all methods but RPBE": {"on_each_member's_sign": {"agree": 2, "disagree": 0}, "on_each_pair's_order": {"agree": 1, "disagree": 0}}, "all methods": {"on_each_member's_sign": {"agree": 2, "disagree": 0}, "on_each_pair's_order": {"agree": 1, "disagree": 0}}, "HSE06-D3(BJ) against r²SCAN+rVV10": {"on_each_member's_sign": {"agree": 2, "disagree": 0}, "on_each_pair's_order": {"agree": 1, "disagree": 0}, "mean_difference": -0.085, "mean_absolute_difference_as_percent_of_the_mean_size": 7.6, "mean_absolute_difference_in_changes_between_members_as_percent_of_their_mean_size": 68.4}, "rev-vdW-DF2 against r²SCAN+rVV10": {"on_each_member's_sign": {"agree": 2, "disagree": 0}, "on_each_pair's_order": {"agree": 1, "disagree": 0}, "mean_difference": 0.135, "mean_absolute_difference_as_percent_of_the_mean_size": 12.1, "mean_absolute_difference_in_changes_between_members_as_percent_of_their_mean_size": 100.0}, "RPBE against r²SCAN+rVV10": {"on_each_member's_sign": {"agree": 2, "disagree": 0}, "on_each_pair's_order": {"agree": 1, "disagree": 0}, "mean_difference": 0.67, "mean_absolute_difference_as_percent_of_the_mean_size": 60.1, "mean_absolute_difference_in_changes_between_members_as_percent_of_their_mean_size": 73.7}}}, {"quantity": "the reaction energy, in eV", "methods_and_checks": ["Plane-wave PAW DFT on slabs in the DFT code, with no zero-point terms. A learned potential proposed the structures, r²SCAN+rVV10 converged them, and any other method is a single point on those. This sort of step missed our check against measurements. Against 3 measured activation energies of hydrides' and HCl's sticking on Si(001) and Ge(001), with zero-point terms added and the lowest of our mechanisms for each, r²SCAN+rVV10 was off by 0.33 eV on average (98% of their mean size), and too low in each. On the same structures the error was 0.26 eV (77%) in HSE06-D3(BJ), 0.21 eV (62%) in rev-vdW-DF2, 0.19 eV (57%) in RPBE. An apparent activation energy of sticking is only a rough measure of the saddle's energy from the gas. RPBE has no dispersion term, so can put a state that dispersion binds, as it does a large adsorbed molecule, far too high. The methods' agreement is therefore also counted without it."], "members": [{"member": "(0001)-2×2 with metal adatoms, at an adatom and the nearest rest atom (bare In and bare In)", "note": "Its own record lists a doubt. One of its states has partly filled levels, and so no true spin state. In its lowest product a bond of the surface's own has opened. In its lowest product a fragment is also bonded to a further atom of the surface, and other members may have missed such a form. Its reaction energy is for the product in which PH₂ goes to the In adatom and H to the In rest atom, and its other values are for a path on which PH₂ goes to the In rest atom and H to the In adatom.", "r²SCAN+rVV10": -1.42, "HSE06-D3(BJ)": -1.6, "rev-vdW-DF2": -1.12, "RPBE": -0.61}, {"member": "(10-10), at two bonded surface atoms (bare In and bare N)", "note": "Its reaction energy is for the product in which PH₂ goes to the In atom and H to the N atom, and its other values are for a path on which PH₂ goes to the N atom and H to the In atom.", "r²SCAN+rVV10": -2.56, "HSE06-D3(BJ)": -2.74, "rev-vdW-DF2": -2.32, "RPBE": -1.96}], "agreement": {"margin": 0.03, "all methods but RPBE": {"on_each_member's_sign": {"agree": 2, "disagree": 0}, "on_each_pair's_order": {"agree": 1, "disagree": 0}}, "all methods": {"on_each_member's_sign": {"agree": 2, "disagree": 0}, "on_each_pair's_order": {"agree": 1, "disagree": 0}}, "HSE06-D3(BJ) against r²SCAN+rVV10": {"on_each_member's_sign": {"agree": 2, "disagree": 0}, "on_each_pair's_order": {"agree": 1, "disagree": 0}, "mean_difference": -0.18, "mean_absolute_difference_as_percent_of_the_mean_size": 9.0, "mean_absolute_difference_in_changes_between_members_as_percent_of_their_mean_size": 0.0}, "rev-vdW-DF2 against r²SCAN+rVV10": {"on_each_member's_sign": {"agree": 2, "disagree": 0}, "on_each_pair's_order": {"agree": 1, "disagree": 0}, "mean_difference": 0.27, "mean_absolute_difference_as_percent_of_the_mean_size": 13.6, "mean_absolute_difference_in_changes_between_members_as_percent_of_their_mean_size": 5.3}, "RPBE against r²SCAN+rVV10": {"on_each_member's_sign": {"agree": 2, "disagree": 0}, "on_each_pair's_order": {"agree": 1, "disagree": 0}, "mean_difference": 0.705, "mean_absolute_difference_as_percent_of_the_mean_size": 35.4, "mean_absolute_difference_in_changes_between_members_as_percent_of_their_mean_size": 18.4}}}]}